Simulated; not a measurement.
{"formula": "YB4", "space_group": "P4/mbm", "property": "dilute substitutional solute", "of": {"solute": "Cu"}, "method": {"name": "r²SCAN supercell, relaxed in a fixed cell and corrected for its strain", "program": "dft", "known_error": "In pure non-magnetic metals, plain r²SCAN missed 22 measured heats of solution by 0.13 eV on average and up to 0.5, 32 changes of volume by 0.6 Å³ and up to 3.8, with transition metals' the worst, and 18 bindings with a vacancy by 0.07 eV and up to 0.2, and all three heats at saturation were 0.3 to 0.7 eV too high; no compound was checked."}, "notes": ["One atom of Cu took the place of one of Y or B in a supercell of 80 atoms that repeats every 10.0 Å, and the atoms were relaxed in the fixed cell. Each of four unlike sites was calculated.", "No site between the atoms was calculated. Each relaxation kept its starting symmetry, so a lower form with less would have been missed. Zero-point motion and the entropy of vibrations are left out.", "An element's sites are numbered in the order in which the structure lists them."], "values": {"replaces": "Y", "heat_of_solution_from_its_element_eV": 1.33, "chemical_potential_of_the_replaced_atom_for_that_heat_from_its_element_eV": -3.23, "heat_of_solution_at_saturation_eV": 1.33, "change_of_volume_Å3_per_solute_atom": 0.0}, "structure": {"cell": {"a": 7.103, "c": 4.018}, "sites": [["Y", "4g", 0.1819, 0.6819, 0], ["B", "4e", 0, 0, 0.2032], ["B", "4h", 0.4127, 0.9127, 0.5], ["B", "8j", 0.0385, 0.1757, 0.5]], "relaxed_in": "r²SCAN", "starting_structure": "a calculated one from the Materials Project"}, "ground_state": {"method": "r²SCAN", "program": "dft", "energy_above_hull_meV_per_atom": 0, "magnetic_order": "none"}, "notes_on_the_results": {"notes": ["Its heat of solution on Y is 1.33 eV, counted from fcc Cu (space group Fm-3m). That is for the growth of the host that favours the solute most, with a chemical potential, counted from the element at 0 K, of −3.23 eV for Y, in equilibrium with solid YB₁₂ from the Materials Project. It would be 1.99 eV on B2, 2.26 eV on B3 and 3.50 eV on B1, in the growth that favours each. So those differences aren't site preferences. In a growth in which the host is poorest in Y, the Cu prefers the site of Y to that of B2 by 1.28 eV. In a growth in which the host is poorest in B, the Cu prefers the site of B2 to that of Y by 1.83 eV. None of the compounds of Cu that were calculated would form first in that growth, so the heat at saturation is the same. The higher that is, the less dissolves.", "Relaxing moves the nearest atoms: 18 B by 0.01 Å inwards on average. By the cell's stress and the host's bulk modulus, each atom of Cu would hardly change the crystal's volume, by 0.0 Å³. The Cu has next to no moment."]}, "run_times": {"this_property": ["Choice of a supercell: 3 s on 16 vCPUs (AMD EPYC).", "r²SCAN single point, 11 runs: from 12 s (20 atoms, 800 k-points) to 4.7 min (80 atoms, 200 k-points) on 16 vCPUs, summing to 14 min.", "r²SCAN relaxation in a fixed cell, 8 runs (80 atoms, 3×3×3 k-mesh): from 19 s (5 steps) to 65 s (7 steps) on 16 vCPUs (AMD EPYC), summing to 4.9 min.", "Together these used 5.1 vCPU-hours.", "Its runs, timed or not, include those on the perfect crystal, but not any shared ones behind its elements' energies and its competing phases."]}}